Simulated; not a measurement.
{"formula": "C15H7NO3S", "space_group": "P-1", "property": "band gap", "method": {"name": "HSE06, without phonons or spin–orbit coupling, but for the values that name the coupling", "program": "dft", "known_error": ""}, "notes": ["HSE06's band edges were sought on its k-mesh, at points where the ground state's bands lie at or near their edges, and where its own levels pointed to a narrower gap. So a place that symmetry doesn't fix is usually taken from those bands, and is only rough.", "Coordinates of k are in the reciprocal axes of the conventional cell."], "structure": {"cell": {"a": 7.102, "b": 7.003, "c": 12.661, "alpha": 75.43, "beta": 77.74, "gamma": 71.31}, "sites": [["C", "2i", -0.0026, 0.0444, 0.3396], ["C", "2i", 0.1102, 0.5741, 0.2649], ["C", "2i", 0.1323, 0.079, 0.2687], ["C", "2i", 0.1639, 0.4653, 0.3655], ["C", "2i", 0.256, 0.6297, 0.1788], ["C", "2i", 0.2641, 0.2283, 0.0822], ["C", "2i", 0.2951, 0.1171, 0.1879], ["C", "2i", 0.3491, 0.9156, 0.862], ["C", "2i", 0.3645, 0.4145, 0.3811], ["C", "2i", 0.3774, 0.3814, 0.8921], ["C", "2i", 0.3808, 0.8056, 0.9689], ["C", "2i", 0.4243, 0.2663, 0.0023], ["C", "2i", 0.4584, 0.5748, 0.1947], ["C", "2i", 0.4921, 0.0442, 0.2148], ["C", "2i", 0.4897, 0.533, 0.7019], ["H", "2i", 0.0436, 0.3874, 0.7499], ["H", "2i", 0.054, 0.4168, 0.4311], ["H", "2i", 0.1214, 0.9872, 0.5978], ["H", "2i", 0.1139, 0.2911, 0.0602], ["H", "2i", 0.1993, 0.9669, 0.8394], ["H", "2i", 0.3342, 0.5767, 0.6894], ["H", "2i", 0.482, 0.0431, 0.7032], ["O", "2i", 0.2034, 0.4419, 0.8722], ["O", "2i", 0.2887, 0.2553, 0.5608], ["O", "2i", 0.4022, 0.7438, 0.4988], ["N", "2i", 0.4213, 0.3013, 0.4877], ["S", "2i", 0.1685, 0.7645, 0.0567]], "relaxed_in": "r²SCAN+rVV10", "starting_structure": "a measured one from the Crystallography Open Database"}, "values": {"band_gap_eV": 2.46, "gap_type": "indirect", "valence_top_at": "zone-boundary point k = (0, 0, 0.5)", "conduction_bottom_at": "zone-boundary point k = (0.5, 0.5, 0)", "least_direct_gap_eV": 2.51, "least_direct_gap_at": "near k = (0.12, 0.16, −0.3)", "band_gap_with_spin_orbit_eV": 2.46}, "ground_state": {"method": "r²SCAN+rVV10", "program": "dft", "energy_above_hull_meV_per_atom": 426, "band_gap_eV": 1.8, "magnetic_order": "none"}, "notes_on_the_results": {"notes": ["Spin–orbit coupling doesn't change the gap in r²SCAN on this structure, and so is taken not to change HSE06's.", "The remaining notes are on the crystal's structure and ground state.", "Its volume ends 6% smaller than in the measured structure from which it began. The calculation leaves out thermal and zero-point expansion."]}, "run_times": {"this_property": ["HSE06 single point with band energies (54 atoms, 24 k-points, bands at 6 k-points): 47 s on 32 vCPUs (Intel Xeon).", "r²SCAN single point, 2 runs (54 atoms): 9 s (24 k-points) and 25 s (80 k-points) on 16 vCPUs (Intel Xeon).", "r²SCAN single point with band energies, 3 runs (54 atoms, 24 k-points): from 11 s (bands at 15 k-points) to 38 s (bands at 83 k-points) on 16 vCPUs (Intel Xeon), summing to 85 s.", "r²SCAN+SOC single point with band energies (54 atoms, 24 k-points, with a search for the band edges over many further k-points): 54 s on 16 vCPUs (Intel Xeon).", "Together these used 71 vCPU-minutes.", "Of these, the runs added for a study of the band edges with spin–orbit coupling (methods run: r²SCAN, r²SCAN+SOC) used 46 vCPU-minutes.", "A calculation may also rest on runs that weren't added for it."]}}